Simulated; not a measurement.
{"material": "amorphous Si₇₁H₂₉ at 2.056 g/cm³", "nominal_atomic_percent": {"H": 29.0, "Si": 71.0}, "how_its_cells_were_made": "Learned potentials (NEPs) cooled 6 melts of about 124 atoms (starting temperature 2100 to 2200 K) at 4.5 to 78 K/ps, at the stated density. Of several coolings of each, the amorphous one of lowest energy was annealed by the learned potential PET-MAD. The amorphous ones were 6 from NEP89. VASP, in r²SCAN+rVV10 without spin, then relaxed each glass's atoms at 0 K. Springs hindered gas molecules from forming while it was hot. The density is an input. So fast a quench leaves far more dangling bonds than a real film has, and the composition may really crystallise or unmix.", "cell": "Number 1 of 6. One cell's values scatter about the glass's.", "atoms_in_the_cell": {"H": 36, "Si": 88}, "structure": {"method": "A learned potential's quench, last relaxed in r²SCAN+rVV10 by our DFT code.", "cubic_cell_side_angstrom": 12.652, "positions_angstrom": {"H": [[5.9, 8.28, 6.98], [7.87, 2.77, 10.47], [7.31, 6.88, 9.33], [6.9, 5.94, 7.0], [6.27, 8.94, 8.55], [8.56, 7.88, 7.78], [10.29, 12.58, 9.27], [6.13, 0.27, 7.94], [10.13, 7.61, 9.89], [11.07, 10.33, 9.27], [11.73, 8.6, 8.06], [7.08, 4.1, 8.47], [5.17, 12.29, 5.82], [9.19, 11.34, 7.11], [9.72, 1.54, 9.74], [8.15, 0.36, 10.76], [0.36, 8.12, 9.46], [7.4, 10.57, 5.26], [8.5, 6.39, 11.15], [5.73, 11.3, 9.64], [9.89, 3.96, 10.11], [4.86, 10.86, 7.68], [10.05, 11.47, 11.34], [12.22, 5.94, 8.55], [5.14, 6.23, 8.54], [4.19, 8.62, 7.87], [6.76, 1.47, 5.69], [5.39, 4.73, 12.37], [2.84, 11.24, 8.91], [10.63, 4.77, 7.75], [8.42, 0.86, 7.37], [8.33, 9.07, 9.74], [3.48, 0.68, 4.17], [11.69, 2.31, 10.21], [5.51, 2.57, 8.88], [11.83, 9.01, 10.88]], "Si": [[8.58, 3.65, 5.8], [1.18, 5.47, 11.15], [7.25, 0.07, 11.91], [5.69, 7.87, 5.58], [1.78, 8.51, 9.51], [7.48, 8.75, 0.72], [1.64, 1.3, 9.44], [10.35, 4.86, 0.63], [3.17, 2.28, 10.87], [3.04, 2.91, 6.63], [11.51, 11.74, 9.17], [11.5, 5.27, 4.75], [1.96, 4.17, 2.84], [11.55, 1.31, 3.58], [3.62, 11.25, 11.88], [10.41, 10.99, 6.32], [8.48, 1.79, 2.03], [6.11, 2.14, 4.52], [9.3, 7.47, 6.57], [4.38, 5.99, 5.12], [7.81, 3.51, 3.59], [8.07, 9.88, 4.09], [4.73, 0.59, 3.36], [1.58, 6.48, 2.77], [4.13, 5.46, 9.33], [0.21, 8.89, 5.11], [2.93, 6.94, 10.77], [6.51, 3.92, 11.78], [7.98, 5.83, 3.31], [11.17, 8.87, 6.71], [10.83, 8.02, 2.24], [11.89, 9.84, 3.24], [7.05, 10.52, 2.14], [8.24, 5.46, 12.29], [12.19, 12.28, 6.99], [0.53, 12.22, 10.66], [7.09, 6.57, 1.34], [9.39, 0.67, 4.17], [1.63, 12.07, 5.96], [2.18, 10.7, 10.14], [2.28, 9.84, 5.66], [0.68, 6.66, 4.87], [9.95, 2.57, 0.28], [5.06, 3.4, 10.03], [4.19, 9.23, 4.31], [11.52, 1.87, 6.97], [0.22, 7.6, 1.21], [2.2, 3.78, 12.28], [10.24, 5.82, 2.82], [6.82, 4.45, 7.05], [10.04, 11.09, 4.05], [10.03, 5.29, 6.5], [3.27, 0.73, 12.58], [7.85, 7.66, 4.75], [12.56, 11.85, 0.29], [6.68, 2.01, 0.44], [7.06, 8.31, 9.63], [2.43, 4.76, 7.89], [9.76, 8.87, 0.33], [12.45, 2.67, 8.97], [4.08, 7.94, 12.55], [1.57, 0.69, 1.56], [1.74, 2.83, 4.71], [8.44, 12.17, 1.17], [4.96, 12.28, 7.29], [3.26, 9.94, 1.09], [10.26, 11.14, 0.14], [12.13, 3.06, 5.01], [10.85, 7.94, 11.15], [0.83, 2.93, 1.25], [6.04, 8.87, 11.6], [1.17, 0.65, 3.96], [3.75, 7.16, 3.21], [2.89, 0.72, 7.49], [4.81, 6.27, 1.37], [0.47, 4.86, 9.06], [4.6, 1.9, 1.43], [5.77, 11.12, 11.11], [4.81, 10.87, 2.71], [11.98, 6.23, 12.21], [9.3, 1.55, 6.39], [11.75, 1.45, 1.24], [2.46, 6.43, 6.35], [4.98, 3.79, 5.76], [0.86, 9.93, 1.4], [9.35, 2.66, 10.61], [3.75, 4.13, 1.39], [2.77, 8.47, 7.45]]}}, "density": {"method": "It's an input.", "g_per_cm3": 2.06}, "pressure": {"method": "The static pressure at that density, in r²SCAN+rVV10 by our DFT code.", "known_error": "It was within 1.5 GPa of VASP's in 19 films. It depends on the quench, and isn't a prediction of a deposited film's stress.", "gpa": 2.9}, "thermal_conductivity": {"method": "Calculated by the harmonic theory of Allen and Feldman, in r²SCAN+rVV10 without spin, by our plane-wave PAW DFT code. That relaxed the cell's atoms again at its volume, to 0.003 eV/Å, and found its force constants by perturbation theory, at 500 eV and the k-point (¼, ¼, ¼). They were interpolated to 4×4×4 wavevectors, with the long-ranged forces of the Born charges. A mode's diffusivity sums its couplings to the others by the heat flux, and we gave that sum's delta function a Gaussian's standard deviation of 1.2 meV, which is four spacings of the lower half of the modes. The modes have Bose–Einstein statistics, and the structure is frozen at every temperature. Anharmonicity, the long free paths of sound waves, any electrons' heat and a film's interfaces are left out.", "known_error": "It failed its check, and can read far too low. For 17 films of silicon nitride, silicon and carbon at room temperature, it gave a median 0.7 of the measured value, and 0.4 to 1.0 for eight in ten. It told them apart no better than one constant does. Hydrogenated silicon came out at a third of the measured value, and a bulk diamond-like carbon at under a tenth. Three carbon films read 0.8 to 1.5 at room temperature, and 0.4 to 0.9 at 100 K.", "at_300_k_w_per_m_k": 0.572, "along_x_y_and_z_at_300_k_w_per_m_k": [0.562, 0.68, 0.475], "by_temperature_w_per_m_k": {"100 K": 0.353, "150 K": 0.452, "200 K": 0.512, "250 K": 0.549, "300 K": 0.572, "400 K": 0.599, "500 K": 0.613, "600 K": 0.621}}, "dielectric_response": {"method": "Perturbation theory in r²SCAN+rVV10 by our DFT code, on a shifted 2×2×2 mesh, with the ions' part from the harmonic modes at Γ. One soft mode can dominate that part in a cell.", "known_error": "These weren't checked against measurements, and defect levels in a quenched cell's gap can inflate them. In 16 cells the electronic constant was a median 7% above that of a method in VASP, and the static one 11%.", "electronic_dielectric_constant": 11.3, "static_dielectric_constant": 12.7, "mean_born_charges_e": {"H": -0.59, "Si": 0.24}}, "run_times": ["r²SCAN+rVV10 relaxation, perturbation theory with a field and Allen–Feldman sums in our DFT code (124 atoms): 1,991 s on 16 vCPUs (AMD EPYC)."]}